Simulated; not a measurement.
{"formula": "HgCrO4", "space_group": "Cmcm", "property": "vacancy", "of": {"defect": "Hg vacancy", "charge": 0}, "method": {"name": "r²SCAN supercell, relaxed in a fixed cell", "program": "dft", "known_error": "In 25 pure metals the vacancy's energy was 0.3 eV from the measured one on average and up to 1.1 eV off, and five vacancies other than O's in compounds with a gap were 0.2 to 1.1 eV too low; no alloy or metallic compound was checked, and of magnetic compounds only two oxides, whose O vacancies were 0.3 and 0.9 eV too high."}, "notes": ["It is in a supercell of 96 atoms that repeats every 11.5 Å.", "In the compound the chemical potential of Hg is at most its element's, and wherever it is lower, the vacancy costs less by as much.", "Only the neutral defect was calculated, though in a crystal with a gap a charged one may cost less.", "The values leave out spin–orbit coupling.", "The remaining notes are on the crystal's structure and ground state.", "The gap in r²SCAN is typically 20 to 30% too narrow, by our tests."], "caution": "Some of these results are doubtful; see the notes after them.", "values": {"formation_energy_with_its_atom_put_in_its_element_eV": 3.56, "element_as": "solid Hg (space group R-3m)", "change_of_net_moment_muB": 0.0}, "structure": {"cell": {"a": 5.734, "b": 8.803, "c": 7.135}, "sites": [["Hg", "4a", 0, 0, 0], ["Cr", "4c", 0, 0.3624, 0.25], ["O", "8f", 0, 0.2583, 0.0637], ["O", "8g", 0.2403, 0.4716, 0.25]], "relaxed_in": "r²SCAN", "starting_structure": "a calculated one from the Materials Project"}, "ground_state": {"method": "r²SCAN", "program": "dft", "energy_above_hull_meV_per_atom": 0, "magnetic_order": "none"}, "notes_on_the_results": {"notes": ["With no atom moved, it would take 4.47 eV in a run without spin, and perhaps far less with spin.", "Relaxing moves the nearest atoms: 6 O by between 0.43 Å inwards and 0.12 Å outwards. That counts only the distance from the site, and the whole move is up to 1.15 Å. The distances that shorten by 0.4 Å or more, to under 3.6 Å, are 1 O–O from 3.60 to 1.39 Å, 1 Cr–Cr from 4.31 to 3.54 Å, 2 Cr–O from 4.09 to 2.68 Å, 2 Hg–O from 3.60 to 3.10 Å, 4 Cr–O from 4.06 to 3.58 Å, 2 O–O from 3.54 to 2.89 Å and 4 more, which may include new bonds. Further out, 2 O move by 0.7 Å.", "The crystal's gap in r²SCAN is 1.76 eV, and the vacancy leaves no level deep in it, and no free electrons or holes.", "One Hg lies 8.8 Å away, about as far as the supercell reaches, yet its bond to one O, which is 6.5 Å from the defect, goes from 2.32 to 2.47 Å. So the distortion may be that of the defect and its copies together, and a lone one's may differ. A learned potential (PET-OMat) gave DFT its first guess. It also pushed the atoms around this vacancy to look for other minima, and the lowest that it reached in that way led DFT to the same energy as another starting structure. Four further starting structures for DFT had a new bond between two of the vacancy's anions. One of those gave the lowest form. Also relaxed: the same site from its first guess, 0.21 eV higher (its largest move is O's 0.19 Å); the same site from a starting structure with bonded anions, 0.26 eV higher (its largest move is O's 1.77 Å and its shortest new contact is O–O at 1.40 Å); the same site from a starting structure with bonded anions, 1.40 eV higher (its largest move is O's 1.04 Å and its shortest new contact is O–O at 1.37 Å)."]}, "run_times": {"this_property": ["The learned potential PET-OMat, relaxations of a supercell with a vacancy (95 atoms, 1 defect position): 4.0 min on 16 vCPUs (AMD EPYC).", "r²SCAN relaxation in a fixed cell, 9 runs (4 k-points): from 19 s (95 atoms, 6 steps) to 70 s (95 atoms, 12 steps) on 16 vCPUs, summing to 7.2 min.", "r²SCAN single point, 15 runs (95 atoms): from 22 s (4 k-points) to 49 s (4 k-points, spin-polarised) on 16 vCPUs, summing to 8.6 min.", "r²SCAN single point, 2 runs (12 atoms): 6 s (32 k-points) and 10 s (128 k-points) on 4 vCPUs (AMD EPYC).", "Together these used 5.3 vCPU-hours.", "Its runs, timed or not, include those on the perfect crystal, but not any shared ones behind its element's energy."]}}